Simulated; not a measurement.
{"formula": "MoPd4Au", "space_group": "Pmmm", "property": "relaxed structure and formation energy", "method": {"name": "r²SCAN", "program": "dft", "known_error": "On alloys and other crystals with few anions or none in our tests, it missed measured formation enthalpies by 0.05 eV per atom and volumes by 1.5% on average. Its competing phases and elements may have used one too. Put on one zero, their energies agreed within 0.13 meV per atom in nine of ten, but about one magnetic run in fifty ended in another state."}, "notes": ["A learned potential took the relaxation's first steps, and DFT finished it. No distortion of lower symmetry was looked for, except any that an order of spins or orbitals brings, so the crystal may be unstable against one.", "The values with spin–orbit coupling rest on a further run, with no atom moved. All the others leave it out.", "The hull is built from a list of measured and predicted phases of these elements, in the same method. Most of those were relaxed by a learned potential and then loosely by DFT, which in a few left the potential's cell as it was.", "In our tests the cohesive energies of 22 transition metals missed by 0.4 eV per atom on average, and a compound carries its elements' errors in proportion.", "The states at the Fermi level are averaged over about 0.1 eV.", "A label such as Pd1 counts that element's sites, in the structure's order.", "The formation energy is relative to bcc Mo, fcc Pd (ferromagnetic in r²SCAN, unlike the real metal; the moments lower that metal by about 10 meV per Pd atom) and fcc Au.", "Our list of phases has no other structure of this formula, so none was compared."], "values": {"formation_energy_eV_per_atom": -0.094, "energy_above_hull_meV_per_atom": 0, "cohesive_energy_eV_per_atom": 4.34, "band_gap_eV": 0.0, "states_at_fermi_level_per_eV_per_atom": 0.58, "unenhanced_sommerfeld_coefficient_mJ_per_K2_per_mol_of_atoms": 1.37, "density_g_per_cm3": 13.02, "volume_Å3_per_atom": 15.28, "magnetic_order": "none", "formation_energy_with_spin_orbit_eV_per_atom": -0.097, "band_gap_with_spin_orbit_eV": 0.0, "states_at_fermi_level_with_spin_orbit_per_eV_per_atom": 0.59, "dimensions_of_bonding": 3, "is_polar": false, "nearest_neighbours_Å": {"Pd–Pd": 2.65, "Mo–Pd": 2.66, "Au–Au": 2.78}, "neighbours": {"Mo": "10 Pd (2 at 2.66 and 8 at 2.77 Å) and 2 Mo at 2.78 Å [cuboctahedron]", "Pd1": "1 Mo at 2.66 Å, 7 Pd (4 at 2.77, 2 at 2.78 and 1 at 2.96 Å) and 4 Au at 2.84 Å [cuboctahedron]", "Pd2": "7 Pd (1 at 2.65, 4 at 2.77 and 2 at 2.78 Å), 4 Mo at 2.77 Å and 1 Au at 2.82 Å [cuboctahedron]", "Au": "2 Au at 2.78 Å and 10 Pd (2 at 2.82 and 8 at 2.84 Å) [cuboctahedron]"}, "lowest_mixture_of_other_formulas": [{"formula": "MoPd2", "space_group": "Immm", "share_of_atoms": 0.417, "formation_energy_eV_per_atom": -0.079, "structure_is_from": "the Materials Project"}, {"formula": "PdAu", "space_group": "I4_1/amd", "share_of_atoms": 0.333, "formation_energy_eV_per_atom": -0.111, "structure_is_from": "our own calculations"}, {"formula": "MoPd8", "space_group": "I4/mmm", "share_of_atoms": 0.25, "formation_energy_eV_per_atom": -0.092, "structure_is_from": "Alexandria"}], "energy_above_that_mixture_meV_per_atom": -1}, "structure": {"cell": {"a": 2.779, "b": 3.982, "c": 8.285}, "sites": [["Mo", "1a", 0, 0, 0], ["Pd", "2q", 0, 0, 0.3213], ["Pd", "2t", 0.5, 0.5, 0.16], ["Au", "1h", 0.5, 0.5, 0.5]], "relaxed_in": "r²SCAN", "before_relaxation": {"source": "a calculated one from the Alexandria database", "space_group": "Pmmm", "cell": {"a": 2.795, "b": 4.027, "c": 8.379}, "sites": [["Mo", "1a", 0, 0, 0], ["Pd", "2q", 0, 0, 0.3213], ["Pd", "2t", 0.5, 0.5, 0.1596], ["Au", "1h", 0.5, 0.5, 0.5]]}}, "notes_on_the_results": {"notes": ["No lower state came from starting with parallel or opposed spins."]}, "run_times": {"relaxation_and_ground_state": ["The learned potential PET-MAD, first guess at the structure, which DFT may not use (6 atoms): 10 s on 4 vCPUs (Intel Xeon).", "r²SCAN single point, 13 runs: from 8 s (6 atoms, 324 k-points, light settings) to 34 s (12 atoms, 189 k-points, spin-polarised, light settings) on 4 vCPUs (AMD EPYC), summing to 4.2 min.", "r²SCAN relaxation (6 atoms, 420 k-points, 5 steps): 20 s on 4 vCPUs (AMD EPYC).", "r²SCAN single point with band energies (6 atoms, 480 k-points, bands at 408 k-points): 7 s on 16 vCPUs (AMD EPYC).", "r²SCAN single point with density of states (6 atoms, 216 k-points, 1,728-point k-mesh for the density of states): 17 s on 4 vCPUs (AMD EPYC).", "r²SCAN+SOC single point with density of states (6 atoms, 216 k-points, 1,728-point k-mesh for the density of states): 24 s on 16 vCPUs (AMD EPYC).", "Together these used 28 vCPU-minutes."]}}